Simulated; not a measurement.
{"formula": "C4H10Cl4NbS2", "space_group": "P2_1", "property": "refractive index and optical absorption", "method": {"name": "r²SCAN+rVV10 by independent particles, moved to HSE06's gap, without excitons, local fields, phonons or spin–orbit coupling", "program": "dft", "known_error": "We have no test on magnets, and in our tests on 54 other crystals with direct gaps over 1.2 eV, it missed the refractive index measured below the gap by 3% on average."}, "notes": ["The onsets share the error of HSE06's gap. In our one test on a magnet of a 4d or 5d metal HSE06's gap was about 2 eV wider than the measured one, and in 44 magnetic insulators of 3d metals it missed by 0.7 eV on average.", "Coordinates of k are in the reciprocal axes of the conventional cell.", "The remaining notes are on the crystal's structure and ground state.", "Without a U, the gap in r²SCAN+rVV10 of a compound with moments on an open d shell can be several times too narrow.", "r²SCAN+rVV10 can choose the wrong magnetic order, or give one to a crystal that really has none."], "caution": "Some of these results are doubtful; see the notes after them.", "structure": {"cell": {"a": 7.209, "b": 11.223, "c": 7.948, "beta": 115.81}, "sites": [["Nb", "2a", 0.1939, -0.0002, 0.2458], ["C", "2a", 0.0194, 0.0854, 0.7501], ["C", "2a", 0.3159, 0.3525, 0.6606], ["C", "2a", 0.4033, 0.8801, 0.9612], ["C", "2a", 0.4355, 0.0123, 0.9462], ["H", "2a", 0.0226, 0.4918, 0.2754], ["H", "2a", 0.05, 0.122, 0.6377], ["H", "2a", 0.1048, 0.6352, 0.2392], ["H", "2a", 0.2279, 0.2929, 0.7064], ["H", "2a", 0.2521, 0.8509, 0.8586], ["H", "2a", 0.2659, 0.4442, 0.659], ["H", "2a", 0.2963, 0.3267, 0.5216], ["H", "2a", 0.4171, 0.5432, 0.9457], ["H", "2a", 0.4324, 0.0328, 0.8105], ["H", "2a", 0.481, 0.3284, 0.0613], ["S", "2a", 0.242, 0.106, 0.9699], ["S", "2a", 0.4151, 0.834, 0.1847], ["Cl", "2a", 0.0284, 0.6487, 0.73], ["Cl", "2a", 0.0691, 0.3909, 0.9923], ["Cl", "2a", 0.1961, 0.8814, 0.4926], ["Cl", "2a", 0.4988, 0.106, 0.4144]], "relaxed_in": "r²SCAN+rVV10", "starting_structure": "a calculated one from the Materials Cloud three-dimensional crystals database, as copied in the data set Massive Atomic Diversity"}, "values": {"refractive_index_at_long_wavelengths": 1.85, "electronic_permittivity": 3.41, "refractive_index_at_589_nm": 1.81, "refractive_index_at_589_nm_by_polarisation": {"along b": 1.75, "at 19° from c": 1.8, "at 44° from a": 1.87}, "birefringence_at_long_wavelengths": 0.064, "birefringence_at_589_nm": 0.117, "abbe_number": null, "onset_of_direct_absorption_at_1_per_μm_eV": 1.85, "onset_above_band_gap_eV": 0.01, "onset_of_direct_absorption_at_10_per_μm_eV": 4.16, "direct_absorption_at_589_nm_per_μm": 0.11, "efficiency_of_an_ideal_solar_cell_0.5_μm_thick_by_direct_absorption_percent": 6.6}, "ground_state": {"method": "r²SCAN+rVV10", "program": "dft", "energy_above_hull_meV_per_atom": 35, "magnetic_order": "ferromagnetic", "kind_of_order_is_decided_in_this_method": false}, "notes_on_the_results": {"notes": ["Every transition is moved up by 1.09 eV, which makes the least direct gap 1.85 eV, as in HSE06. That is also its band gap, to within 0.02 eV.", "The transition across r²SCAN+rVV10's least direct gap, at a point near k = (0.14, 0, −0.47), is forbidden or nearly so: its Kane energy 2|p|²/m is under 0.01 eV. No transition at that point up to 3.0 eV higher has a mean Kane energy of 1 eV.", "The polarisations' onsets lie close together: their spread, from where one reaches 1 per μm to where all do, is 0.01 eV.", "Up to 9 eV, the mean ε₂, smoothed by 0.1 eV, has peaks of 2.8 at 5.1 eV, 3.4 at 6.7 eV, 1.6 at 7.6 eV and 4.1 at 8.7 eV.", "Light of 589 nm lies above the direct gap, so the index there is the real part of a complex one, which we haven't tested and which can change fast with the wavelength. The mean index doesn't rise from 656 nm to 486, where it is 2.01 and 1.90, so it has no Abbe number.", "Sunlight (AM1.5G) offers 18.5 mA/cm² above the band gap of 1.84 eV, of which a film 500 nm thick on a mirror, with no reflection at its front, absorbs 4.8. With only the radiative loss of a perfect absorber with that gap, a film's efficiency would be 6.6%. That is as uncertain as the absorption near the edge.", "The shift exceeds the gap that it corrects, so the strength of the absorption near the edge is uncertain. Where that absorption is strong, the index is uncertain too, even at long wavelengths. In a magnet one shift for all transitions is crude, and those within an ion's own shell, which colour many such crystals, are missing.", "The remaining notes are on the crystal's structure and ground state.", "The magnetic order is undecided, since the lowest states are too close to rank with confidence."]}, "run_times": {"this_property": ["HSE06 single point with band energies (42 atoms, 20 k-points, bands at 7 k-points, spin-polarised): 3.9 min on 32 vCPUs (Intel Xeon).", "r²SCAN+rVV10 single point with independent-particle optics (42 atoms, 80 k-points, 214 bands, k·p interpolation between the k-points, spin-polarised): 5.3 min on 16 vCPUs (Intel Xeon).", "r²SCAN+rVV10 single point with independent-particle optics (42 atoms, 80 k-points, 1 k-point for the optics, 64 empty bands, spin-polarised): 4.0 min on 16 vCPUs (Intel Xeon).", "Together these used 4.5 vCPU-hours."]}}